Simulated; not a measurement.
{"formula": "SrNbVO6", "space_group": "P3", "property": "surface energy and band edges", "of": {"face": "(1 0 -1 0)", "terminations": ["half a plane of SrO2, with Nb at 1.53 Å beneath it as cut", "half a plane of SrO2, with V at 1.45 Å beneath it as cut"]}, "method": {"name": "r²SCAN on a slab, with HSE06 for the band edges that are marked so", "program": "dft", "known_error": "In our tests on ten faces, ionisation energies were on average 0.4 eV off in HSE06 and 0.8 in r²SCAN, and up to 1.1 and 1.7 too low (MgO), and seven faces' affinities 0.3 and 0.4 eV off on average, and up to 0.9 and 1.2; the surface energy is untested."}, "notes": ["The band edges are the crystal's own, and leave out the face's states in the gap, which either side may hold.", "The cut leaves half of one plane on each side, and a face that ends in a whole plane can have very different values.", "The slab's two sides differ, so its energy and stress are their means, and any pair of numbers is in the order of the terminations.", "The slab is bare and stoichiometric. A learned potential (PET-OMat) chose its cut and starting positions, from which r²SCAN relaxed it, with its middle held. A reconstruction may have been missed.", "The remaining notes are on the crystal's structure and ground state.", "In our tests on thirteen oxides of pentavalent V, the gap in r²SCAN was from 13% narrower than the measured one to 30% wider, and more often wider."], "caution": "Some of these results are doubtful; see the notes after them.", "values": {"mean_surface_energy_J_per_m2": 0.74, "ionisation_energy_eV": [7.25, 6.99], "electron_affinity_eV": [4.02, 3.76], "ionisation_energy_hse06_eV": [7.99, 7.71], "electron_affinity_hse06_eV": [3.61, 3.32], "empty_surface_states_below_conduction_bottom_eV": 0.22, "mean_tensile_surface_stress_averaged_over_directions_N_per_m": -0.9, "outer_atoms_move_out_from_slab_middle_A": [{"O": {"least": -0.1, "greatest": 0.05}, "Sr": -0.48}, {"O": -0.03, "Sr": -0.56}]}, "structure": {"cell": {"a": 5.161, "c": 5.337}, "sites": [["Sr", "1a", 0, 0, 0], ["Nb", "1b", "1/3", "2/3", 0.4476], ["V", "1c", "2/3", "1/3", 0.5534], ["O", "3d", 0.3841, 0.0158, 0.2974], ["O", "3d", 0.3946, 0.3824, 0.704]], "relaxed_in": "r²SCAN", "starting_structure": "a calculated one from the Alexandria database", "slab": {"atoms": 90, "thickness_A": 22.3, "surface_cell": {"a": 5.16, "b": 10.67, "gamma": 90.0}}}, "ground_state": {"method": "r²SCAN", "program": "dft", "energy_above_hull_meV_per_atom": 47, "magnetic_order": "none"}, "notes_on_the_results": {"notes": ["The surface stress isn't converged with thickness: a thinner slab gives -0.5 N/m.", "The cut breaks 7.3 Sr–O (2.51 to 2.55 Å), 3.6 Nb–O (1.87 to 2.14 Å) and 3.6 V–O (1.74 to 2.07 Å) bonds per nm², for the two new faces together."]}, "run_times": {"this_property": ["The learned potential PET-OMat, first guess at the structure, which DFT may not use (9 atoms): 7 s on 4 vCPUs (AMD EPYC).", "The learned potential PET-OMat, screening and relaxations of candidate slabs, 5 runs (at most 128 atoms): from 2.0 min (1 face) to 8.5 min (12 faces) on 16 vCPUs, summing to 18 min.", "r²SCAN single point, 11 runs (cell with vacuum): from 15 s (54 atoms, 6 k-points) to 52 s (81 atoms, 9 k-points) on 16 vCPUs, summing to 5.9 min.", "r²SCAN single point, 6 runs: from 11 s (9 atoms, 96 k-points) to 48 s (36 atoms, 6 k-points, cell with vacuum) on 4 vCPUs, summing to 1.9 min.", "r²SCAN relaxation in a fixed cell, 4 runs (cell with vacuum): from 16 s (36 atoms, 6 k-points, 7 steps) to 1.7 min (90 atoms, 8 k-points, 10 steps) on 16 vCPUs (AMD EPYC), summing to 3.4 min.", "r²SCAN single point with band energies, 2 runs (cell with vacuum): 59 s (54 atoms, 12 k-points, bands at 29 k-points) and 84 s (90 atoms, 8 k-points, bands at 22 k-points) on 16 vCPUs (AMD EPYC).", "r²SCAN single point with band energies (9 atoms, 4×4×4 k-mesh, bands at 1 k-point): 6 s on 4 vCPUs (AMD EPYC).", "HSE06 single point with band energies (9 atoms, 4×4×4 k-mesh, bands at 3 k-points): 17 s on 16 vCPUs (AMD EPYC).", "HSE06 single point, 2 runs (6 k-points, cell with vacuum): 92 s (54 atoms) and 97 s (36 atoms) on 16 vCPUs.", "Together these used 8.9 vCPU-hours.", "These runs were for 6 cuts of its faces together."]}}